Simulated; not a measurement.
{"formula": "TlPb2PuCl8", "space_group": "Pmmm", "property": "relaxed structure and formation energy", "method": {"name": "r²SCAN+rVV10", "program": "dft", "known_error": "On compounds of Pa to Cm in our tests, with or without rVV10, it missed over 50 measured formation enthalpies by 0.07 to 0.08 eV per atom and 147 volumes by 2.2% on average."}, "notes": ["A learned potential took the relaxation's first steps, and DFT finished it. No distortion of lower symmetry was looked for, except any that an order of spins or orbitals brings, so the crystal may be unstable against one.", "The values with spin–orbit coupling rest on a further run, with no atom moved and the spins started along c. All the others leave it out. With Pa to Cm we haven't tested the coupling's effect on the formation energy against measurement, and it can differ much between functionals and between programs.", "The hull is built from a list of measured and predicted phases of these elements, in the same method. Most of those were relaxed by a learned potential and then loosely by DFT, which in a few left the potential's cell as it was.", "In our tests the cohesive energies of Th to Cm missed by up to 1 eV per atom.", "Without spin–orbit coupling, which lowers free atoms of Tl, Pb, Bi and Po, the cohesive energy is too high.", "The density takes Pu's mass number as 244.", "A label such as Cl1 counts that element's sites, in the structure's order.", "Our list of phases has no other structure of this formula, so none was compared.", "A partly filled 5f shell has several states in r²SCAN, and a calculation can end in one that is up to 0.1 eV per atom above the lowest, with another gap and another ranking of the magnetic orders.", "The moments on plutonium are the spins alone, without the orbital moment, which opposes the spin and is usually as large or larger. The real moments on plutonium, and their order, may be quite different, or they may vanish. With five 5f electrons plutonium's real moment is about 1 μB at most, and with six it is zero, so a larger spin here doesn't mean a larger real moment.", "Plutonium has no stable isotope, so this crystal is radioactive.", "r²SCAN+rVV10 can choose the wrong magnetic order, or give one to a crystal that really has none."], "caution": "Some of these results are doubtful; see the notes after them.", "structure": {"cell": {"a": 4.977, "b": 7.041, "c": 9.696}, "sites": [["Tl", "1a", 0, 0, 0], ["Pb", "2t", 0.5, 0.5, 0.2404], ["Pu", "1c", 0, 0, 0.5], ["Cl", "2o", 0.5, 0.2668, 0], ["Cl", "2p", 0.5, 0.2248, 0.5], ["Cl", "4u", 0, 0.2532, 0.2759]], "relaxed_in": "r²SCAN+rVV10", "before_relaxation": {"source": "a calculated one from the Alexandria database", "space_group": "P2/m", "cell": {"a": 6.704, "b": 8.962, "c": 6.855, "beta": 90.74}, "sites": [["Tl", "1a", 0, 0, 0], ["Pb", "2l", 0.5, 0.248, 0.5], ["Pu", "1b", 0, 0.5, 0], ["Cl", "2m", 0.2768, 0, 0.6326], ["Cl", "2n", 0.25, 0.5, 0.6822], ["Cl", "4o", 0.2375, 0.2844, 0.1583]]}}, "values": {"formation_energy_eV_per_atom": -1.733, "energy_above_hull_meV_per_atom": 53, "cohesive_energy_eV_per_atom": 3.63, "band_gap_eV": 0.9, "gap_is_direct": false, "least_direct_gap_eV": 0.96, "density_g_per_cm3": 5.6, "volume_Å3_per_atom": 28.32, "magnetic_order": "ferromagnetic", "kind_of_order_is_decided_in_this_method": false, "net_moment_μB_per_formula_unit": 5.0, "formation_energy_with_spin_orbit_eV_per_atom": -1.653, "band_gap_with_spin_orbit_eV": 0.8, "dimensions_of_bonding": 3, "is_polar": false, "nearest_neighbours_Å": {"Pu–Cl": 2.81, "Pb–Cl": 2.85, "Tl–Cl": 3.12}, "neighbours": {"Tl": "8 Cl (4 at 3.12 and 4 at 3.21 Å) [TlCl₈ cube]", "Pb": "8 Cl (2 at 2.85, 4 at 3.05 and 2 at 3.18 Å) [PbCl₈ cube]", "Pu": "8 Cl (4 at 2.81 and 4 at 2.95 Å) [PuCl₈ cube]", "Cl1": "2 Pb at 2.85 Å and 2 Tl at 3.12 Å", "Cl2": "2 Pu at 2.95 Å and 2 Pb at 3.18 Å", "Cl3": "1 Pu at 2.81 Å, 2 Pb at 3.05 Å and 1 Tl at 3.21 Å"}, "lowest_mixture_of_other_formulas": [{"formula": "PbCl2", "space_group": "Pnma", "share_of_atoms": 0.5, "formation_energy_eV_per_atom": -1.464, "structure_is_from": "the Materials Project"}, {"formula": "Tl2PuCl5", "space_group": "Pnma", "share_of_atoms": 0.333, "formation_energy_eV_per_atom": -1.904, "structure_is_from": "Alexandria"}, {"formula": "PuCl3", "space_group": "P6_3/m", "share_of_atoms": 0.167, "formation_energy_eV_per_atom": -2.514, "structure_is_from": "the Materials Project"}], "energy_above_that_mixture_meV_per_atom": 53}, "notes_on_the_results": {"notes": ["The lowest orders that were compared lie within 1 meV per magnetic atom of each other, so in this method the crystal would order only below about 10 K, if at all, unless other pairs of spins couple more strongly.", "The crystal's relaxation moved far from the starting structure.", "The crystal's relaxation began in space group P2/m with 12 atoms in the primitive cell, and ended within 0.03 Å of the higher symmetry of space group Pmmm.", "Through its 8 Cl, Tl shares edges with 2 Tl, 8 Pb and 2 Pu. Through its 8 Cl, Pb shares edges with 4 Tl, 4 Pb and 4 Pu. Through its 8 Cl, Pu shares edges with 2 Tl, 8 Pb and 2 Pu.", "The formation energy is relative to hcp Tl, fcc Pb, distorted δ-Pu (not its usual form, antiferromagnetic in r²SCAN+rVV10, unlike the real metal) and Cl₂ molecules.", "The magnetic order is undecided, since the lowest states are too close to rank with confidence.", "The band gap is indirect, from the zone-boundary point k = (0, 0.5, 0) to the zone-boundary point k = (0.5, 0, 0). Both edges of the gap belong to the majority spin. The least direct gap within one spin lies at the zone-boundary point k = (0, 0.5, 0). r²SCAN puts the filled 5f levels of plutonium too high and the empty ones too low, so the real gap may be much wider than r²SCAN's, as it was by 1.5 to 2 eV in our tests of three dioxides. Here k is in the reciprocal axes of the conventional cell.", "Spin–orbit coupling changes the gap by at most a third, and on average narrows the direct gaps by under a third of the least one, so the bands are taken not to be inverted by it."]}, "run_times": {"relaxation_and_ground_state": ["The learned potential PET-OMat, first guess at the structure, which DFT may not use (12 atoms): 8 s on 4 vCPUs (AMD EPYC).", "r²SCAN+rVV10 single point (12 atoms, 24 k-points, spin-polarised): 2.1 min on 4 vCPUs (Intel Xeon).", "r²SCAN+rVV10 single point, 19 runs (spin-polarised): from 22 s (12 atoms, 72 k-points, light settings) to 2.5 min (24 atoms, 32 k-points, light settings) on 16 vCPUs, summing to 18 min.", "r²SCAN+rVV10 relaxation, unconverged (12 atoms, 24 k-points, spin-polarised, 30 steps): 15 min on 16 vCPUs (Intel Xeon).", "r²SCAN+rVV10 relaxation, 6 runs (spin-polarised): from 73 s (12 atoms, 48 k-points, 2 steps) to 7.5 min (24 atoms, 24 k-points, 11 steps) on 16 vCPUs (Intel Xeon), summing to 16 min.", "r²SCAN+rVV10 single point with band energies, 3 runs (12 atoms, spin-polarised): from 18 s (36 k-points, bands at 16 k-points) to 2.2 min (120 k-points, bands at 127 k-points) on 16 vCPUs, summing to 3.4 min.", "r²SCAN+rVV10+SOC single point with band energies, 2 runs (12 atoms, 36 k-points): 67 s (bands at 16 k-points) and 15 min (with a search for the band edges over many further k-points) on 16 vCPUs.", "Together these used 18 vCPU-hours."]}}